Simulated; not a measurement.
{"formula": "ZrRhIrGa", "space_group": "I-4m2", "property": "orbital make-up of the electronic states", "method": {"name": "r²SCAN, with Löwdin's projections of the states", "program": "our DFT code", "known_error": "In our tests on 61 crystals, our DFT code and VASP agreed within 0.05 eV on a centre and 1 point on a share nine times in ten, but another choice of orbitals often changes a share by 10 to 60% of itself, and typically moves a centre by 0.1 eV, or by 0.3 for an early metal's d and 0.7 for a metal's p."}, "notes": ["Our DFT code projects the states on free atoms' orbitals, made orthogonal by Löwdin's method, and our own script averages over energy, so counts and shares are approximate.", "A shell's centre is the mean energy of the middle 80% of its filled states, over all its element's atoms, and its marks are the means around their 10% and 90% points. Its count includes its share of the bonds, so a formally empty shell has one too.", "Energies are from the Fermi level, and states are counted down to −12 eV, or −17 for Zr 4d, Ga 4s and Ga 4p. A shell may have gaps between its marks, so its centre is a mean and needn't be a level. Weight in a distant band can pull a mark far out, and the centre too.", "Densities of states are of both spins, and are converged to about 5%, except beside narrow peaks and in dips. Those at the Fermi level are averaged over about 0.1 eV, so beside a steep edge they take in its tail.", "The rest of the states lies in shells that aren't named, such as most elements' outer s, or in no orbital, as between the atoms. Most metals' empty p shells aren't projected on, so their neighbours' counts and shares take in part of that weight.", "These states are calculated without spin–orbit coupling, which would split Ir 5d."], "values": {"filled_shells": {"Zr 4d": {"electrons_per_atom": 2.9, "centre_eV": -3.36, "lower_mark_eV": -6.2, "upper_mark_eV": -1.0}, "Rh 4d": {"electrons_per_atom": 8.3, "centre_eV": -2.89, "lower_mark_eV": -4.8, "upper_mark_eV": -1.4}, "Ir 5d": {"electrons_per_atom": 8.0, "centre_eV": -3.11, "lower_mark_eV": -4.9, "upper_mark_eV": -1.4}, "Ga 4s": {"electrons_per_atom": 1.2, "centre_eV": -7.42, "lower_mark_eV": -8.9, "upper_mark_eV": -1.9}, "Ga 4p": {"electrons_per_atom": 2.3, "centre_eV": -3.86, "lower_mark_eV": -5.9, "upper_mark_eV": -0.9}}, "states_at_the_fermi_level_per_eV_per_atom": 0.23, "mean_states_per_eV_per_atom_in_ranges_from_the_fermi_level": {"−1.5 to 0 eV": 0.49, "−0.3 to 0 eV": 0.25, "0 to 0.3 eV": 0.23, "0 to 1.5 eV": 0.5}, "shares_at_the_fermi_level_percent": {"Zr 4d": 26, "Rh 4d": 24, "Ga 4p": 20, "Ir 5d": 19, "Ga 4s": 2, "the rest": 9}, "states_at_the_fermi_level_per_eV_per_atom_of_its_element": {"Zr 4d": 0.24, "Rh 4d": 0.22, "Ir 5d": 0.17, "Ga 4s": 0.02, "Ga 4p": 0.18}}, "structure": {"cell": {"a": 4.218, "c": 7.045}, "sites": [["Zr", "2a", 0, 0, 0], ["Rh", "2c", 0, 0.5, 0.25], ["Ir", "2d", 0, 0.5, 0.75], ["Ga", "2b", 0, 0, 0.5]], "relaxed_in": "r²SCAN", "starting_structure": "a calculated one from the Open Quantum Materials Database"}, "ground_state": {"method": "r²SCAN", "program": "our DFT code", "energy_above_hull_meV_per_atom": 0, "magnetic_order": "none"}, "notes_on_the_results": {"notes": ["Within 1.5 eV of the Fermi level the density of states, per eV and atom and averaged over about 0.1 eV, is highest (1.21) at +1.15 eV. It stays above half of that from +0.93 to +1.33 eV. Within 1.5 eV of the Fermi level it is lowest (0.23) at +0.15 eV."]}, "run_times": {"this_property": ["Our DFT code, r²SCAN single point with density of states (4 atoms, 10×10×10 k-mesh, 19×19×19 k-mesh for the density of states): 50 s on 4 vCPUs (AMD EPYC)."]}}